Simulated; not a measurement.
{"formula": "Sr3MgTa2O9", "space_group": "P-3m1", "property": "vacancy", "of": {"defect": "Ta vacancy", "charge": 0}, "method": {"name": "r²SCAN supercell, relaxed in a fixed cell", "program": "dft", "known_error": "In 25 pure metals the vacancy's energy was 0.3 eV from the measured one on average and up to 1.1 eV off, and five vacancies other than O's in compounds with a gap were 0.2 to 1.1 eV too low; no alloy or metallic compound was checked, and of magnetic compounds only two oxides, whose O vacancies were 0.3 and 0.9 eV too high."}, "notes": ["Those differ slightly, which adds to the error of any difference between the runs, and can by itself fail a check.", "Only the neutral defect was calculated, though in a crystal with a gap a charged one may cost less.", "The values leave out spin–orbit coupling.", "The remaining notes are on the crystal's structure and ground state.", "A real form can lie above another if it is made at high pressure or temperature. DFT can also misrank two forms, as r²SCAN puts rutile above anatase, and hcp Co above bcc.", "In a wide-gap oxide of Ti, V, Nb, Ta, Mo or W, the gap in r²SCAN is typically 0 to 15% below the measured edge of absorption, by our tests."], "values": {"formation_energy_with_its_atom_put_in_its_element_eV": null, "element_as": null, "change_of_net_moment_muB": null}, "structure": {"cell": {"a": 5.656, "c": 6.954}, "sites": [["Sr", "1a", 0, 0, 0], ["Sr", "2d", "1/3", "2/3", 0.3376], ["Mg", "1b", 0, 0, 0.5], ["Ta", "2d", "1/3", "2/3", 0.8209], ["O", "3e", 0.5, 0, 0], ["O", "6i", 0.1692, 0.8308, 0.672]], "relaxed_in": "r²SCAN", "starting_structure": "a calculated one from the Materials Project"}, "ground_state": {"method": "r²SCAN", "program": "dft", "energy_above_hull_meV_per_atom": 10, "magnetic_order": "none"}, "notes_on_the_results": {"notes": ["Its energy isn't settled. The crystal itself has a lower form, into which the defect lets it relax. With the atom put back, the supercell of 120 atoms relaxes to 11 meV per atom under the crystal, or 1.36 eV in all. There O has moved furthest, by 0.31 Å, and to within 0.1 Å the space group is P2_1/c. In a supercell of 120 atoms that repeats every 11.3 Å, the calculation gave 16.27 eV for the vacancy, against bcc Ta (space group Im-3m). The vacancy is set against the supercell relaxed without it, which lies 1.36 eV under the undistorted crystal. The cell's net moment changed by 1.00 μB. A lone vacancy's energy in this crystal may be very different, so nothing here counts as a value. A learned potential (PET-OMat) finds the crystal itself ready to distort, as DFT does, so DFT started from the undistorted crystal. There was no general search for other minima, and one may be lower. Six further starting structures for DFT had a new bond or two between the vacancy's anions. One of those gave the lowest form. Its lead over the other forms may include the crystal's own gain.", "The remaining notes are on the crystal's structure and ground state.", "The crystal lies 10 meV per atom above another structure of this formula, one from our own calculations in space group P-3c1."]}, "run_times": {"this_property": ["The learned potential PET-OMat, relaxations of a supercell with a vacancy (119 atoms, 1 defect position): 99 s on 16 vCPUs (Intel Xeon).", "r²SCAN relaxation in a fixed cell, 15 runs (9 k-points): from 99 s (120 atoms, 6 steps) to 11 min (119 atoms, spin-polarised, 16 steps) on 16 vCPUs, summing to 73 min.", "r²SCAN single point, 15 runs: from 96 s (119 atoms, 9 k-points, spin-polarised) to 4.3 min (119 atoms, 18 k-points, spin-polarised) on 16 vCPUs, summing to 35 min.", "r²SCAN single point, 2 runs (15 atoms): 6 s (72 k-points) and 7 s (144 k-points) on 4 vCPUs (AMD EPYC).", "r²SCAN single point, 2 runs (119 atoms, 9 k-points, spin-polarised): 9.1 to 11 min each on 16 vCPUs.", "Together these used 35 vCPU-hours.", "Its runs, timed or not, include those on the perfect crystal, but not any shared ones behind its element's energy."]}}